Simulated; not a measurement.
{"property": "capture of carriers at a defect's level", "host": "4H-SiC", "formula": "SiC", "space_group": "P6_3mc", "defect": "C on a site of Si next to an interstitial H", "symbol": "C_Si–H_i", "level": "(0/-1)", "lies_on": "the quasi-cubic site of Si", "series": ["Capture at the levels of C_Si–H_i in 4H-SiC", "Capture at the (0/-1) level of C_Si in 4H-SiC, alone and with a neighbouring defect", "Capture at the (0/-1) level of H_i in 4H-SiC, alone and with a neighbouring defect"], "method": "Every value is calculated by DFT, and not measured, in our plane-wave PAW DFT code. Each is under its method's name: the screened hybrid HSE06; DD-r²SCAN, which is r²SCAN with a share of 1/ε∞ = 0.151 of unscreened exact exchange; the middle-range hybrid HISS; or plain r²SCAN, whose gap is too narrow. The cell has 160 sites, on r²SCAN's lattice, with a shifted 2×2×2 k-mesh and smooth cutoffs centred on 480 eV (HSE06 and HISS) and 510 eV (DD-r²SCAN and r²SCAN). Each charge's start came from a search of many sites, shapes and spins in r²SCAN and HSE06, on an earlier build. HSE06 relaxed those starts. To find two states that a downhill path joins, one charge's structure is then given the other charge and relaxed. Each method relaxed both states at those spins, and followed each along the line through the minima, with closed shells kept unpolarised. Lower electronic states were searched for at both minima's structures, and not at the other points. The points take a looser SCF tolerance than the default, which moved a test's energy by under 0.2 meV. Where the carrier leaves its orbital on the defect, the difference of the two curves is extended as a straight line. Levels have Kumagai and Oba's correction (Phys. Rev. B 89, 195205), and count from that method's own band edges. The ions beyond the cell are added, as a second vibration that a point charge displaces, to the relaxation energies, Huang–Rhys factors, light, barriers and cross-sections. Cross-sections follow Alkauskas, Yan and Van de Walle (Phys. Rev. B 90, 075202), on each method's anharmonic curves. All take HSE06's electron–phonon coupling with the bands within 26 meV of the edge, uncorrected for the cell's charge, and a point charge's Sommerfeld factor at HSE06's harmonic mean mass. That analysis is by our own code. There is no spin–orbit coupling, dispersion term, vibrational entropy or narrowing of the gap by vibrations.", "lab_check": {"result": "This kind missed most of the marks that were set before it was compared with measurements. Only its levels passed. The figures are HSE06's, mostly for Si, Ge and GaN, and no gate oxide or silicon nitride was checked.", "levels": "Passed in HSE06 and DD-r²SCAN, and missed in the other two. 55 of 57 were found, and missed by 0.13 eV on average (10% of the gap), and by up to 0.67. DD-r²SCAN's missed by 0.13, HISS's by 0.18 and r²SCAN's by 0.28. Differences within a host missed by 0.14 eV, which is 90% of their mean size, though those over 0.2 eV had the right sign in 93% of pairs. The only three in oxides (Ga₂O₃ and ZnO) were all about 0.4 eV too shallow (34 to 71% of their depth). HSE06's gaps of GaN and AlN are 8% too narrow, and the other hybrids' 5 to 16% too wide. Oxides' gaps may be further off.", "relaxation_energies": "Missed. 20 were too large by 0.17 eV on average (53% of the measured mean), as an offset and not a factor, and the other hybrids' were larger still. In GaN about 0.07 eV of that comes from how the measured ones are defined. Changes within a host were good to 28%, and those over 0.1 eV had the right sign in 96% of pairs. Ten phonon energies were 37% too low, largely as they leave out the ions beyond the cell.", "light": "Missed. All 16 energies were too low, by 0.45 eV on average (17%; DD-r²SCAN's missed by 12% and HISS's by 11%) and by up to 1.3 in ZnO, though changes over 0.2 eV within a host all had the right sign. Ten widths in GaN were within 11% on average, but their order was unreliable.", "cross_sections": "Missed badly. 30 of 44 got a value. The 16 that release under three times their relaxation energy were off by a median factor of 10, and by up to 10⁵. The other 14 were off by a median factor of about 6,000, and by up to 10¹⁰ or more, nearly all too low, as were all 7 at attractive centres.", "barriers": "Missed. The cross-sections' own had a value for only 11, which missed by 0.02 eV on average, or as much as their size. Of the 16 classical barriers on the curves, 8 were under 0.1 eV, and the rest were 0.12 to 2.3 eV. So a high barrier or a small cross-section here doesn't show that the real capture is slow."}, "known_error": "A random sample, of 69 levels of 25 defects, was repeated in HSE06 in a cell about twice as large, at one k-point. In gaps over 2 eV the levels moved by 0.3% of the gap on average, the relaxation energies by 1.5% of their mean and the barriers by 5% of theirs. In narrower gaps those were 1.3%, 7% and 27%, the last mostly in a few cases. Cross-sections typically moved under twofold, but at worst by over 10⁵ (in Ge). By the later, fuller set of those repeats, about one in nine distances between the minima, and one in seven Huang–Rhys factors, moved by 10% or more. Searching 26 crossings in all coordinates changed their barriers by about 20% of their mean, and lowered 5 by over 0.1 eV. In a small cell, VASP's HSE06 repeated 172 sums of the two relaxation energies to 0.3% of their mean in the wider gaps, and to 0.5% in the narrower. In one more it ended in another electronic state, and was 55% higher. A barrier that rests on an extended curve is rough. Searching 61 defects again, with three times the random moves, found a lower state at 7 of their 183 stable charges (4%).", "definitions": "Q is the mass-weighted distance along the straight line from the higher charge's minimum (x = 0) to the lower's (x = 1). A charge's relaxation energy is its energy at the other's structure above its own minimum. Its phonon energy is from the cell's curvature along Q about that minimum, and its Huang–Rhys factor counts the phonons in its relaxation. A barrier on the curves is the least classical energy at which the two states meet, with the carrier at its band's edge. Tunnelling or a crossing off the line can make a real activation energy far lower, and a repulsive centre's field adds to it. Marcus's is (released − λ)²/4λ, for the mean relaxation energy λ, where the two are within twofold. A capture is inverted if it releases more than the final charge's relaxation energy. Light's energies are vertical ones, between the level and that band's edge. They're given where they lie in the gap and both charges keep the carrier on the defect, and don't show that it glows. A width is at half height, for a Gaussian. It takes one vibration along the line for all those in the cell, and so is narrower than they would give wherever soft and stiff ones both take part. A cross-section is for direct capture by many phonons alone, into one final structure, and is the coefficient over √(3kT/m), with the density-of-states mass. It leaves out capture through excited or hydrogen-like states, other vibrations, Auger capture and light, so a real one can be far larger. The carrier is taken to be in its band, though many oxides trap holes by themselves. A host's atom between the sites, with an empty site beside it, has sometimes just swung aside by about 1 Å, with its bonds whole. A small v is a vacancy.", "notes_with_values_in_HSE06_unless_they_name_another_method": ["Some of these results are doubtful; see the notes after them."], "band_gap_eV": {"HSE06": 3.14, "DD-r²SCAN": 3.5, "HISS": 3.68, "r²SCAN": 2.61}, "level_above_valence_band_eV": {"HSE06": 2.61, "DD-r²SCAN": 2.8, "HISS": 2.99, "r²SCAN": 2.23}, "distance_between_the_minima_u½Å": {"HSE06": 1.06, "DD-r²SCAN": 1.04, "HISS": 1.11, "r²SCAN": 0.98}, "longest_move_of_an_atom_Å": {"HSE06": 0.35, "DD-r²SCAN": 0.37, "HISS": 0.39, "r²SCAN": 0.34}, "part_of_each_relaxation_energy_from_ions_beyond_the_cell_eV": 0.09, "states": [{"charge": 0, "net_spin_μB": 1, "structure_in_HSE06": "One C lies 0.59 Å from a 4-fold site of Si, with 3 C at 1.57 Å and 1 H at 1.63 Å. One H lies between the sites, with 1 C at 1.10 Å. Those two atoms are 1.63 Å apart.", "relaxation_energy_eV": {"HSE06": 0.83, "DD-r²SCAN": 0.83, "HISS": 0.91, "r²SCAN": 0.75}, "phonon_energy_meV": {"HSE06": 168, "DD-r²SCAN": 174, "HISS": 185, "r²SCAN": 164}, "Huang_Rhys_factor": {"HSE06": 5.1, "DD-r²SCAN": 5.0, "HISS": 5.2, "r²SCAN": 4.7}}, {"charge": -1, "net_spin_μB": 0, "structure_in_HSE06": "One C lies 0.41 Å from a 4-fold site of Si, with 1 H at 1.10 Å and 3 C at 1.62 Å. One H lies between the sites, with 1 C at 1.10 Å. Those two atoms are 1.10 Å apart.", "relaxation_energy_eV": {"HSE06": 0.44, "DD-r²SCAN": 0.52, "HISS": 0.57, "r²SCAN": 0.43}, "phonon_energy_meV": {"HSE06": 166, "DD-r²SCAN": 173, "HISS": 187, "r²SCAN": 160}, "Huang_Rhys_factor": {"HSE06": 2.8, "DD-r²SCAN": 3.2, "HISS": 3.3, "r²SCAN": 2.9}}], "electron_capture": {"reaction": "C_Si–H_i(0) + e⁻ → C_Si–H_i(-1)", "centre": "neutral", "energy_released_eV": {"HSE06": 0.53, "DD-r²SCAN": 0.71, "HISS": 0.69, "r²SCAN": 0.38}, "barrier_on_the_curves_eV": {"HSE06": 0.02, "DD-r²SCAN": 0.09, "HISS": 0.04, "r²SCAN": 0.01}, "Marcus's_barrier_eV": {"HSE06": 0.0, "DD-r²SCAN": 0.0, "HISS": 0.0, "r²SCAN": 0.02}, "emitted_light_eV": {"HSE06": 0.09, "DD-r²SCAN": 0.19, "HISS": 0.12}, "absorbed_light_that_frees_the_carrier_eV": {"HSE06": 1.36, "DD-r²SCAN": 1.54, "HISS": 1.6, "r²SCAN": 1.13}, "direct_multiphonon_cross_section_at_300_K_cm²": {"HSE06": 3e-14, "DD-r²SCAN": 1.3e-14, "HISS": 2.5e-14, "r²SCAN": 4.2e-14}, "its_range_among_the_hybrids_in_decades": 0.4, "in_HSE06": {"coupling_eV_per_u½Å": 0.14, "coupling_taken_at": "C_Si–H_i(-1)", "Sommerfeld_factor_at_300_K": 1.0, "coefficient_at_300_K_cm³_per_s": 5.9e-07, "cross_section_cm²": {"150 K": 4.2e-14, "450 K": 2.5e-14}, "its_activation_energy_near_300_K_eV": -0.01}}, "hole_capture": {"reaction": "C_Si–H_i(-1) + h⁺ → C_Si–H_i(0)", "centre": "attractive", "energy_released_eV": {"HSE06": 2.61, "DD-r²SCAN": 2.8, "HISS": 2.99, "r²SCAN": 2.23}, "barrier_on_the_curves_eV": {"HSE06": "over 2.5", "DD-r²SCAN": "over 2.5", "HISS": "over 2.5", "r²SCAN": "over 2.5"}, "Marcus's_barrier_eV": {"HSE06": 1.55, "DD-r²SCAN": 1.67, "HISS": 1.71, "r²SCAN": 1.14}, "emitted_light_eV": {"HSE06": 1.78, "DD-r²SCAN": 1.96, "HISS": 2.08, "r²SCAN": 1.48}, "its_width_at_0_K_eV": {"HSE06": 0.37, "DD-r²SCAN": 0.36, "HISS": 0.35, "r²SCAN": 0.37}, "absorbed_light_that_frees_the_carrier_eV": {"HSE06": 3.05, "DD-r²SCAN": 3.31, "HISS": 3.56}, "doubts_on_the_cross_section": "In HSE06 the capture releases over three times its relaxation energy, where one vibration gives far too little, and other routes usually take over. With the coupling at C_Si–H_i(-1) instead, HSE06 gives 6.6e-21 cm². An attractive centre often captures much faster through its hydrogen-like states.", "direct_multiphonon_cross_section_at_300_K_cm²": {"HSE06": 3.1e-22, "DD-r²SCAN": 4.3e-23, "HISS": 1.1e-23, "r²SCAN": 2.9e-20}, "its_range_among_the_hybrids_in_decades": 1.4, "in_HSE06": {"coupling_eV_per_u½Å": 0.053, "coupling_taken_at": "C_Si–H_i(0)", "Sommerfeld_factor_at_300_K": 13.0, "coefficient_at_300_K_cm³_per_s": 2.8e-15, "cross_section_cm²": {"150 K": 6e-22, "450 K": 2.5e-22}, "its_activation_energy_near_300_K_eV": -0.02}}, "agreement_between_methods": {"the_level_lies": {"in the gap's upper half": "HSE06, DD-r²SCAN, HISS and r²SCAN"}, "the_lower_barrier_on_the_curves_is": {"the electron's": "HSE06, DD-r²SCAN, HISS and r²SCAN"}, "the_electron's_capture_is": {"inverted": "HSE06, DD-r²SCAN and HISS", "not inverted": "r²SCAN"}, "the_hole's_capture_is": {"inverted": "HSE06, DD-r²SCAN, HISS and r²SCAN"}, "range_of_λ_among_the_hybrids_as_percent_of_its_mean": 16}, "atoms_in_HSE06": {"orbital_that_takes_the_carrier": "By Löwdin's projections at x = 0.5 and one k-point, which can make like atoms differ, it has 38% on C1 (mostly p) and 22% on C2 (mostly p), and 3% on the half of the atoms that is furthest from the defect.", "bonds_and_near_distances_that_change_most_Å_from_0_to_-1": ["C1–H1 1.633 → 1.098", "C2–H1 1.095 → 1.602", "Si3–C2 1.853 → 1.775", "C2–Si2 1.843 → 1.781", "Si1–C2 1.842 → 1.782", "C5–C1 1.573 → 1.625"], "columns": "atom | place at x = 0, in Å from the defect's middle | move to x = 1, in Å | moments at x = 0 and 1, in μB | Bader charges likewise", "nearest_atoms": ["H1 | 0.67 -0.38 -0.27 | -0.30 0.16 0.11 | 0.02 0.00 | 0.10 0.20", "C1 | -0.67 0.38 0.27 | 0.14 -0.09 -0.06 | 0.42 0.00 | -0.11 -0.11", "C2 | 1.56 -0.90 -0.64 | 0.12 -0.07 -0.06 | 0.05 0.00 | -2.28 -2.72", "C3 | -0.27 1.72 -0.44 | -0.01 0.03 -0.01 | 0.04 0.00 | -2.04 -2.13", "C4 | -1.64 -0.62 -0.44 | -0.04 -0.01 -0.01 | 0.04 0.00 | -2.04 -2.13", "C5 | -0.28 0.16 1.78 | -0.01 0.01 0.04 | 0.04 0.00 | -2.05 -2.14", "Si1 | 1.41 -2.60 0.05 | 0.01 0.03 -0.02 | 0.01 0.00 | 2.88 2.89", "Si2 | 2.96 0.08 0.05 | -0.02 -0.02 -0.02 | 0.01 0.00 | 2.88 2.89", "Si3 | 1.41 -0.81 -2.48 | 0.02 -0.01 0.04 | 0.01 0.00 | 2.88 2.88"]}, "curves_in_HSE06": {"columns": "x | Q in u½Å | the cell's energy in eV above its own minimum, of C_Si–H_i(0) | of C_Si–H_i(-1). Brackets mark a point that the curve leaves out, as one charge's electrons are changing their state there or before it, and a dash one that wasn't obtained.", "points": ["-0.59 | -0.62 | 2.667 | 3.063", "-0.47 | -0.49 | 1.446 | 1.857", "-0.33 | -0.35 | 0.616 | 1.032", "-0.26 | -0.28 | 0.358 | 0.772", "0.00 | 0.00 | 0.000 | 0.350", "0.25 | 0.26 | 0.156 | 0.337", "0.50 | 0.53 | 0.406 | 0.304", "0.75 | 0.79 | 0.573 | 0.136", "1.00 | 1.06 | 0.739 | 0.000", "1.29 | 1.37 | 1.502 | 0.481", "1.47 | 1.55 | 2.761 | 1.602", "1.57 | 1.65 | 3.882 | 2.657"]}, "host_crystal": {"primitive_cell_Å": ["3.0779 0.0000 0.0000", "-1.5390 2.6655 0.0000", "0.0000 0.0000 10.0772"], "supercell_matrix": [[0, 4, 0], [2, -1, -1], [-5, -2, 0]], "nearest_image_Å": 12.3, "means_over_directions_in_r²SCAN": {"optical_permittivity": 6.64, "static_permittivity": 10.0, "mean_longitudinal_optical_phonon_meV": 121}, "masses_of_one_band_and_valley_in_HSE06": {"electron": {"density_of_states": 0.35, "harmonic_mean": 0.34}, "hole": {"density_of_states": 1.6, "harmonic_mean": 0.68}}}, "notes_on_the_results": {"notes_with_values_in_HSE06_unless_they_name_another_method": ["When the lowest C_Si–H_i(0) was given an electron, it relaxed to a state 0.06 eV above the lowest C_Si–H_i(-1), which lies on the quasi-cubic site of Si.", "In r²SCAN the bound on the hole's barrier holds only on this straight line. Two parabolas with the mean relaxation energy would cross at under half that height, so a bent path may be far lower."]}, "run_times": ["HSE06 relaxation and search for lower electronic states in our DFT code, 3 runs (161 atoms): 24 to 28 s each on one H200.", "HSE06 relaxation and search for lower electronic states in our DFT code (161 atoms): 32 s on one H100.", "HSE06 in our DFT code: both charges' relaxations, the points of both curves, and the searches for lower electronic states (161 atoms): 174 s on one H200.", "HSE06 relaxation of the perfect supercell, and band edges in the primitive cell, in our DFT code (160 atoms): 14 s on one H200.", "HSE06 electron–phonon couplings with the band edges in our DFT code (161 atoms): 170 s on one H200.", "DD-r²SCAN in our DFT code: both charges' relaxations, the points of both curves, and the searches for lower electronic states (161 atoms): 295 s on one H200.", "DD-r²SCAN relaxation of the perfect supercell, and band edges in the primitive cell, in our DFT code (160 atoms): 15 s on one H200.", "HISS in our DFT code: both charges' relaxations, the points of both curves, and the searches for lower electronic states (161 atoms): 235 s on one H200.", "HISS relaxation of the perfect supercell, and band edges in the primitive cell, in our DFT code (160 atoms): 38 s on one H200.", "r²SCAN in our DFT code: both charges' relaxations, the points of both curves, and the searches for lower electronic states (161 atoms): 928 s on 32 vCPUs (AMD EPYC).", "r²SCAN relaxation of the perfect supercell, and band edges in the primitive cell, in our DFT code (160 atoms): 17 s on 32 vCPUs (AMD EPYC)."]}